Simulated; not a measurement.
{"formula": "KPdPaTe3", "space_group": "Cmcm", "property": "Bader charges", "method": {"name": "r²SCAN+rVV10, with Bader's analysis of the density", "program": "our DFT code", "known_error": "In our tests on over 100 crystals, our DFT code's and VASP's mean charges of an element differed by 0.01 e in the median, and by about 0.3 e at most, in perchlorates, where our DFT code's match a calculation with all the electrons."}, "notes": ["Sites are numbered by element in the order of the structure's list, and are given only where an element's atoms differ by 0.05 e or more.", "A Bader charge is not an oxidation state: in a salt it's usually smaller, and in an alloy it also counts how the atoms share the space.", "Our own script averages the atoms' charges, and gives any maximum of the density on a bond between two like atoms of a non-metal or metalloid to those atoms.", "The values leave out spin–orbit coupling.", "The remaining notes are on the crystal's structure and ground state.", "Few compounds of Pa have been made, so a missing competing phase is likelier than usual.", "The ground state's two gaps alone don't show whether spin–orbit coupling has inverted the bands.", "Without spin–orbit coupling, a narrow gap in r²SCAN+rVV10 of a compound of Sb, Te, Hg or Tl can be too wide as well as too narrow.", "With spin–orbit coupling a gap in r²SCAN+rVV10 is usually too narrow, unless the bands are inverted, so it needn't be nearer the real one than the gap without."], "structure": {"cell": {"a": 4.3, "b": 15.458, "c": 11.052}, "sites": [["K", "4c", 0, 0.2476, 0.25], ["Pd", "4c", 0, 0.5305, 0.25], ["Pa", "4a", 0, 0, 0], ["Te", "4c", 0, 0.9255, 0.25], ["Te", "8f", 0, 0.3663, 0.5541]], "relaxed_in": "r²SCAN+rVV10", "starting_structure": "a calculated one from the Alexandria database"}, "values": {"mean_charges_e": {"K": 0.8, "Pd": -0.38, "Pa": 1.87, "Te": -0.76}, "charges_of_unlike_sites_e": {"Te1": -0.66, "Te2": -0.81}, "mean_basin_volumes_Å3": {"K": 21.4, "Pd": 22.3, "Pa": 21.6, "Te": 39.5}}, "ground_state": {"method": "r²SCAN+rVV10", "program": "our DFT code", "energy_above_hull_meV_per_atom": 0, "magnetic_order": "none"}, "run_times": {"this_property": ["Our DFT code, r²SCAN+rVV10 single point with Bader charges (12 atoms, 120 k-points): 1.7 min on 4 vCPUs (Intel Xeon)."]}}